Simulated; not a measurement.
{"formula": "Sc3IrO7", "space_group": "C222_1", "property": "dielectric response", "method": {"name": "r²SCAN finite displacements for the vibrations and the Born charges, by forces and Berry phases, and HSE06 perturbation theory for the electronic permittivity, at 0 K, in its magnetic order", "program": "dft", "known_error": "In our tests of this method on magnetic insulators in which HSE06 gave a value, most of them with a U, the electronic permittivity was typically 5% from the measured one (12 crystals, whose mean errors reached 10%), and the static one typically 7% (15, many measured at room temperature, whose mean errors reached 21%), but no tested crystal had a moment on a 4d or 5d metal."}, "notes": ["Perturbation theory here doesn't take r²SCAN with spin, so the electronic permittivity is HSE06's, on the same structure.", "The indices and the reflectance, at normal incidence, hold well below the gap and above the vibrations, and the polarisability is by Clausius and Mossotti's relation. A single permittivity is a mean over directions, and the single index and the reflectance follow from the mean electronic permittivity. The principal indices are listed lowest first, and the birefringence is their spread.", "Tensors have x along a and y in the plane of a and b, and a Born tensor is that of the atom at its site's listed position, with a row for each direction of the field. An element's sites are numbered in the structure's order.", "The listed frequencies are harmonic, at Γ and transverse, with each degenerate set given once. Stability away from Γ wasn't calculated.", "The values leave out spin–orbit coupling.", "The remaining notes are on the crystal's structure and ground state.", "The magnetic orders were compared without spin–orbit coupling, which is strong on Ir, and can change which is lowest.", "r²SCAN can choose the wrong magnetic order, or give one to a crystal that really has none."], "caution": "Some of these results are doubtful; see the notes after them.", "structure": {"cell": {"a": 7.155, "b": 9.945, "c": 6.954}, "sites": [["Sc", "4a", 0.034, 0, 0], ["Sc", "8c", 0.2325, 0.2648, 0.7546], ["Ir", "4a", 0.5014, 0, 0], ["O", "4b", 0, 0.1316, 0.25], ["O", "4b", 0, 0.5849, 0.25], ["O", "4b", 0, 0.8605, 0.25], ["O", "8c", 0.1943, 0.3695, 0.0352], ["O", "8c", 0.2104, 0.3756, 0.4725]], "relaxed_in": "r²SCAN", "starting_structure": "a calculated one from the Alexandria database"}, "values": {"static_permittivity": 27.1, "electronic_permittivity": 5.59, "ionic_permittivity": 21.5, "refractive_index": 2.36, "principal_refractive_indices": [2.31, 2.383, 2.4], "birefringence": 0.091, "reflectance_below_the_gap": 0.165, "electronic_polarisability_Å3_per_formula_unit": 17.9, "static_permittivity_tensor": [[24.3, 0, 0], [0, 30.7, 0], [0, 0, 26.2]], "electronic_permittivity_tensor": [[5.76, 0, 0], [0, 5.68, 0], [0, 0, 5.33]], "born_charges_e": [{"site": "Sc1", "mean": 3.88, "tensor": [[4.25, 0, 0], [0, 3.19, 0.26], [0, 0.08, 4.19]]}, {"site": "Sc2", "mean": 4.3, "tensor": [[3.97, -0.57, -0.13], [0.13, 5.12, 0.57], [-0.08, 0.01, 3.8]]}, {"site": "Ir", "mean": 5.66, "tensor": [[6.26, 0, 0], [0, 6.04, 0.74], [0, 1.71, 4.68]]}, {"site": "O1", "mean": -2.74, "tensor": [[-3.01, 0, 0.24], [0, -2.65, 0], [0.25, 0, -2.54]]}, {"site": "O2", "mean": -2.17, "tensor": [[-1.35, 0, 0.01], [0, -1.49, 0], [-0.02, 0, -3.65]]}, {"site": "O3", "mean": -2.9, "tensor": [[-3.32, 0, 0.18], [0, -2.97, 0], [0.11, 0, -2.41]]}, {"site": "O4", "mean": -2.59, "tensor": [[-2.33, 1.28, -0.17], [1.59, -3.43, 0.13], [-0.46, 0.5, -1.99]]}, {"site": "O5", "mean": -2.58, "tensor": [[-3.05, 1.04, 0.13], [0.74, -2.74, -0.09], [0.31, -0.4, -1.94]]}], "infrared_active_frequencies_cm-1": [77, 105, 113, 146, 147, 155, 163, 173, 186, 194, 202, 217, 231, 239, 244, 253, 270, 273, 276, 295, 299, 312, 319, 326, 339, 341, 358, 364, 364, 382, 395, 402, 414, 456, 461, 472, 485, 487, 506, 531, 578, 587, 599, 642, 680, 709, 732, 790, 849], "permittivity_that_each_adds": [1.58, 1.47, 0.24, 1.04, 0.01, 0.55, 0.01, 0.15, 2.58, 0.13, 0.29, 0.01, 0.0, 2.05, 0.04, 0.21, 0.2, 0.22, 0.71, 2.21, 1.6, 0.02, 0.01, 1.78, 0.05, 0.03, 0.88, 0.0, 0.11, 0.0, 1.07, 0.01, 0.48, 0.17, 0.0, 0.14, 0.01, 0.0, 0.42, 0.01, 0.0, 0.21, 0.24, 0.25, 0.12, 0.01, 0.01, 0.12, 0.0], "other_optical_frequencies_cm-1": [129, 154, 202, 225, 310, 326, 345, 359, 385, 421, 475, 554, 623, 775], "highest_polar_longitudinal_frequency_cm-1": 849}, "ground_state": {"method": "r²SCAN", "program": "dft", "energy_above_hull_meV_per_atom": 62, "magnetic_order": "antiferromagnetic"}, "notes_on_the_results": {"notes": ["Of the 21.5 that the ions add to the mean permittivity, 2.58 comes from the vibration at 186 cm⁻¹ (kinetic energy 69% O and 27% Sc), 2.21 from that at 295 cm⁻¹ (73% O and 27% Sc) and 2.05 from that at 239 cm⁻¹ (54% O and 44% Sc). The lowest vibration that adds 0.1 or more is at 77 cm⁻¹ (56% Sc and 41% O), and adds 1.58. The polar vibrations' mean frequency, weighted by what each adds and taken over inverse squares, is 173 cm⁻¹.", "The lowest optical vibration's kinetic energy is 56% Sc and 41% O, and the highest one's 100% O.", "In this method a strain lowers the structure's energy, so it is mechanically unstable, and these values are for it undistorted.", "Where the gap without exact exchange is narrow or closed, as it is here, HSE06's electronic permittivity can be far off.", "Whether it has a gap depends on its magnetic state, since it is a metal in at least one other that was tried.", "For comparison, the crystal was relaxed again and calculated wholly in PBEsol, with a U of 2.5 eV on Ir. Its volume there is 1.2% smaller. Its gap on the k-mesh is then 0.50 eV. That gives a mean electronic permittivity of 8.60 and a static one of 30.2, with the lowest vibration at 76 cm⁻¹. That relaxation, and any run in PBEsol with phonons or Berry phases, count in this record's times, but not in its values.", "The remaining notes are on the crystal's structure and ground state.", "The ground state's band edges weren't searched for again with spin–orbit coupling, so its gap with that may be too wide.", "Without a U, the gap in r²SCAN of a compound with moments on an open d shell can be several times too narrow.", "By the formula's charges, its Ir has four 5d electrons, and in an octahedron spin–orbit coupling usually leaves such an ion with no moment (J = 0). So the real crystal may well have no moments on Ir, and no order of them. In our tests K₂OsBr₆ and Ba₂YIrO₆ kept their moments even with the coupling, though both are really non-magnetic (Warzanowski et al., doi:10.1103/PhysRevB.108.125120, 2023; and Hammerath et al., arXiv:1707.06027, 2017)."]}, "run_times": {"this_property": ["r²SCAN finite-difference Γ-point phonons with their ground state (44 atoms, 90 k-points, spin-polarised): 34 min on 16 vCPUs (AMD EPYC).", "r²SCAN single point with Berry-phase polarisation, 34 runs (44 atoms, 144 k-points, spin-polarised): 54 s to 3.5 min each on 16 vCPUs (AMD EPYC), summing to 88 min.", "HSE06 single point (44 atoms, 24 k-points, spin-polarised): 2.3 min on 16 vCPUs (AMD EPYC).", "HSE06 DFPT permittivity and Born charges with their ground state (44 atoms, 24 k-points, further k-points of its own for the field's response, spin-polarised): 17 min on 32 vCPUs (AMD EPYC).", "PBEsol+U single point, 2 runs (44 atoms, 24 k-points, spin-polarised): 30 to 39 s each on 4 vCPUs (AMD EPYC).", "PBEsol+U single point, 2 runs (44 atoms, spin-polarised): 30 s (90 k-points) and 38 s (128 k-points) on 16 vCPUs (AMD EPYC).", "PBEsol+U search for the lowest filling of the orbitals (44 atoms, 8 k-points, spin-polarised, light settings): 71 s on 16 vCPUs (AMD EPYC).", "PBEsol+U relaxation (44 atoms, 36 k-points, spin-polarised, 6 steps): 29 s on 16 vCPUs (AMD EPYC).", "PBEsol+U single point with band energies, 2 runs (44 atoms, 90 k-points, spin-polarised): 45 s (bands at 21 k-points) and 75 s (bands at 73 k-points) on 16 vCPUs (AMD EPYC).", "PBEsol+U DFPT Γ-point phonons, permittivity and Born charges with their ground state (44 atoms, 90 k-points, further k-points of its own for the field's response, spin-polarised): 24 min on 16 vCPUs (AMD EPYC).", "Together these used 50 vCPU-hours."]}}